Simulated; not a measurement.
{"formula": "Ti2Ir9Zn", "space_group": "P4/mmm", "property": "electric field gradients and quadrupole couplings", "method": {"name": "r²SCAN", "program": "dft", "known_error": "These runs use's own PAW data, which differ from the ground state's."}, "notes": ["The gradients are for atoms at rest. Vzz is the tensor's principal value of largest size. A coupling is the size of eQVzz/h, for the isotope's tabulated quadrupole moment Q (Stone, IAEA, INDC(NDS)-0833, 2021). A site's number counts its element's sites in the structure's order.", "Spin–orbit coupling is left out, which can move the gradients at and beside Ir. In our tests it moved some heavy elements' by next to nothing, and Bi's in Bi₂Se₃ by over half."], "caution": "Some of these results are doubtful; see the notes after them.", "structure": {"cell": {"a": 3.851, "c": 11.512}, "sites": [["Ti", "2g", 0, 0, 0.3297], ["Ir", "1c", 0.5, 0.5, 0], ["Ir", "2e", 0, 0.5, 0.5], ["Ir", "2h", 0.5, 0.5, 0.3344], ["Ir", "4i", 0, 0.5, 0.1676], ["Zn", "1a", 0, 0, 0]], "relaxed_in": "r²SCAN", "starting_structure": "a calculated one from the Alexandria database"}, "values": {"sites": {"Ti": {"Vzz_1e21_V_per_m2": -0.21, "asymmetry": 0.0, "isotope": "49Ti", "quadrupole_coupling_size_MHz": 1.27, "highest_NQR_line_MHz": 0.273}, "Ir1": {"Vzz_1e21_V_per_m2": -9.74, "asymmetry": 0.0, "Vzz_axis": "along c", "isotope": "191Ir", "quadrupole_coupling_size_MHz": 192, "highest_NQR_line_MHz": 96.1}, "Ir2": {"Vzz_1e21_V_per_m2": -5.03, "asymmetry": 0.34, "Vzz_axis": "at right angles to c", "isotope": "191Ir", "quadrupole_coupling_size_MHz": 99.3, "highest_NQR_line_MHz": 50.6}, "Ir3": {"Vzz_1e21_V_per_m2": -7.7, "asymmetry": 0.0, "Vzz_axis": "along c", "isotope": "191Ir", "quadrupole_coupling_size_MHz": 152, "highest_NQR_line_MHz": 76.0}, "Ir4": {"Vzz_1e21_V_per_m2": -7.12, "asymmetry": 0.96, "Vzz_axis": "at right angles to c", "isotope": "191Ir", "quadrupole_coupling_size_MHz": 141, "highest_NQR_line_MHz": 80.3}, "Zn": {"Vzz_1e21_V_per_m2": 1.54, "asymmetry": 0.0, "isotope": "67Zn", "quadrupole_coupling_size_MHz": 4.54, "highest_NQR_line_MHz": 1.36}}}, "ground_state": {"method": "r²SCAN", "program": "dft", "energy_above_hull_meV_per_atom": 55, "magnetic_order": "none"}, "notes_on_the_results": {"notes": ["By Löwdin's projections in the DFT code, Ir1's d orbitals hold 8.03 electrons, and dxy + dx²−y² − (dxz + dyz)/2 − dz² is +0.07, with z along the axis of Vzz; Ir3's d orbitals hold 7.91 electrons, and dxy + dx²−y² − (dxz + dyz)/2 − dz² is +0.09, with z along the axis of Vzz; Ir4's d orbitals hold 7.98 electrons, and dxy + dx²−y² − (dxz + dyz)/2 − dz² is +0.12, with z along the axis of Vzz. These counts move charge from anions to cations, so they compare only between sites with like neighbours, and to about 0.03 electron. A positive imbalance makes Vzz more positive, but uneven p orbitals, which aren't counted, often outweigh it.", "The gradient at Ir1, Ir2, Ir3 and Ir4 is less sure than the known error says.", "At Ti and Zn, a coarser mesh of k-points may change the gradient by up to a quarter, or by 0.04 × 10²¹ V/m² where it is small.", "Where the asymmetry is near 1, Vzz's sign and axis say little."]}, "run_times": {"this_property": ["r²SCAN single point with electric field gradients (12 atoms, 1,152 k-points): 49 s on 4 vCPUs (Intel Xeon).", "r²SCAN single point with electric field gradients on a coarser k-mesh as a check (12 atoms, 486 k-points): 91 s on 4 vCPUs (Intel Xeon).", "r²SCAN single point (12 atoms, 486 k-points): 51 s on 4 vCPUs (Intel Xeon).", "Together these used 13 vCPU-minutes."]}}